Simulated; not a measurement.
{"formula": "Ti5Ga3S", "space_group": "P6_3/mcm", "property": "electric field gradients and quadrupole couplings", "method": {"name": "r²SCAN", "program": "dft", "known_error": "In our tests on 74 crystals, none a known magnet or with a U, 83 quadrupole couplings lay typically 10% from the measured ones, but small ones can be far off, and in four salts with nearly degenerate d orbitals Fe's Mössbauer splittings were mostly 1.6 to 3 times too large."}, "notes": ["The gradients are for atoms at rest. Vzz is the tensor's principal value of largest size. A coupling is the size of eQVzz/h, for the isotope's tabulated quadrupole moment Q (Stone, IAEA, INDC(NDS)-0833, 2021). A site's number counts its element's sites in the structure's order.", "The gradients are those of the magnetic state, whose order, uneven filling of the orbitals or slight distortion can give a site a gradient or an asymmetry that the structure's symmetry forbids. Where it makes a site's atoms differ, the largest is given. An NQR line leaves out the hyperfine field of that order, which would split it."], "caution": "Some of these results are doubtful; see the notes after them.", "structure": {"cell": {"a": 7.682, "c": 5.558}, "sites": [["Ti", "4d", "1/3", "2/3", 0], ["Ti", "6g", 0.2536, 0, 0.25], ["Ga", "6g", 0.5994, 0, 0.25], ["S", "2b", 0, 0, 0]], "relaxed_in": "r²SCAN", "starting_structure": "a guess, made by putting other elements into another crystal's structure, and relaxing or resizing it with learned potentials"}, "values": {"sites": {"Ti1": {"Vzz_1e21_V_per_m2": -2.83, "asymmetry": 0.03, "isotope": "49Ti", "quadrupole_coupling_size_MHz": 16.9, "highest_NQR_line_MHz": 3.63}, "Ti2": {"Vzz_1e21_V_per_m2": 2.57, "asymmetry": 0.33, "isotope": "49Ti", "quadrupole_coupling_size_MHz": 15.3, "highest_NQR_line_MHz": 3.25}, "Ga": {"Vzz_1e21_V_per_m2": 5.81, "asymmetry": 0.63, "Vzz_axis": "along c", "isotope": "69Ga", "quadrupole_coupling_size_MHz": 24.0, "highest_NQR_line_MHz": 12.8}, "S": {"Vzz_1e21_V_per_m2": -2.3, "asymmetry": 0.08, "isotope": "33S", "quadrupole_coupling_size_MHz": 3.86, "highest_NQR_line_MHz": 1.93}}}, "ground_state": {"method": "r²SCAN", "program": "dft", "energy_above_hull_meV_per_atom": 8, "magnetic_order": "antiferromagnetic"}, "notes_on_the_results": {"notes": ["By Löwdin's projections, Ga's p orbital along the axis of Vzz holds 0.84 electrons, and the two across it 0.95 each on average. These counts move charge from anions to cations, so they compare only between sites with like neighbours, and to about 0.03 electron. In our tests an imbalance of under 0.2 electron followed the gradient poorly.", "At Ti1, Ti2 and S, a coarser mesh of k-points may change the gradient by up to a quarter, or by 0.04 × 10²¹ V/m² where it is small.", "The remaining notes are on the crystal's structure and ground state.", "DFT often gives a metal weak moments that the real one lacks, so this one's may not be real."]}, "run_times": {"this_property": ["r²SCAN single point with electric field gradients, 2 runs (36 atoms, spin-polarised): 93 s (108 k-points) and 2.5 min (180 k-points) on 16 vCPUs (AMD EPYC).", "r²SCAN single point (36 atoms, 216 k-points, spin-polarised): 3.6 min on 16 vCPUs (AMD EPYC).", "Together these used 2.0 vCPU-hours."]}}